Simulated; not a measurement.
{"formula": "Ta5VRu4", "space_group": "P4/mmm", "property": "magnetic ground state among collinear orders", "method": {"name": "r²SCAN", "program": "dft", "known_error": "On metals with no moment on V to Ni or in an f shell in our tests, it told rightly whether a magnet has a net moment or is an antiferromagnet in 4 of 7, gave moments to 7 of 18 that have no magnetic order, and made weak magnets' moments several times too large. Its competing phases and elements may have used any of our builds. Put on one zero, their energies agreed within 0.13 meV per atom in nine of ten, but about one magnetic run in fifty ended in another state."}, "notes": ["The moments are spins alone, and a site's is that within a sphere whose radius is about 0.4 of its atom's shortest bond.", "A label such as Ta1 counts that element's sites, in the structure's order.", "The values with spin–orbit coupling rest on a further run, with no atom moved and the spins started along c. All the others leave it out."], "caution": "Some of these results are doubtful; see the notes after them.", "values": {"magnetic_order": "ferromagnetic", "kind_of_order_is_decided_in_this_method": false, "net_moment_μB_per_formula_unit": 0.76, "magnetisation_T": 0.056, "site_moments_μB": {"Ta1": 0.06, "Ru1": 0.3}, "spin_polarisation_at_fermi_level_percent": -13, "with_spin_orbit": {"sizes_of_spin_moments_μB": {"Ru": {"from": 0.01, "to": 0.29}}, "net_spin_moment_μB_per_formula_unit": 0.8}, "without_it_on_the_same_k_points": {"sizes_of_spin_moments_μB": {"Ru": {"from": 0.01, "to": 0.3}}, "net_spin_moment_μB_per_formula_unit": 0.8}, "list_of_orders": [{"order": "spins opposed in none of the Ru1–Ru1 pairs at 3.10 Å and all at 12.70 Å", "energy_meV_per_magnetic_atom": 0.0}, {"order": "parallel spins", "energy_meV_per_magnetic_atom": 0}, {"order": "spins opposed in all of the Ru1–Ru1 pairs at 3.10 Å and none at 12.70 Å", "energy_meV_per_magnetic_atom": 4.8}, {"order": "spins opposed in all of the Ru1–Ru1 pairs at 3.10 Å and all at 12.70 Å", "energy_meV_per_magnetic_atom": 4.9}]}, "structure": {"cell": {"a": 3.104, "c": 16.307}, "sites": [["Ta", "1a", 0, 0, 0], ["Ta", "2g", 0, 0, 0.204], ["Ta", "2g", 0, 0, 0.4053], ["V", "1d", 0.5, 0.5, 0.5], ["Ru", "2h", 0.5, 0.5, 0.1107], ["Ru", "2h", 0.5, 0.5, 0.302]], "relaxed_in": "r²SCAN", "starting_structure": "a calculated one from the Alexandria database"}, "ground_state": {"method": "r²SCAN", "program": "dft", "energy_above_hull_meV_per_atom": 56}, "notes_on_the_results": {"notes": ["By their coarse meshes of k-points, the list's energies can be several meV off.", "The polarisation is averaged over about 0.1 eV, and is negative since it favours the minority spin.", "The magnetic order is undecided, since the lowest states are too close to rank with confidence. One of them has opposed spins and no net moment, and the values are for another. DFT often gives a metal weak moments that the real one lacks, so this one's may not be real.", "No state is clearly lower than this one, of those found from 13 collinear starts. The list's distances and energies, per magnetic atom, are from rougher runs with fewer k-points, on the structure relaxed from parallel spins. With the full k-points, and relaxed only where that promised a gain, the best other state lies 0.2 meV per magnetic atom lower. That is so slight that parallel spins are shown by convention. The list leaves out further states, from +12.1 up. The atoms that count as magnetic here are half of the Ru."]}}